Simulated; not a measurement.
{"formula": "Sr5In2Al3Sn", "space_group": "P-6m2", "property": "electric field gradients and quadrupole couplings", "method": {"name": "r²SCAN", "program": "dft", "known_error": "In our tests on 74 crystals, 83 quadrupole couplings of various elements lay typically 10% from the measured ones, and within 25% four times in five, though small ones can be far off."}, "notes": ["The gradients are for atoms at rest. Vzz is the tensor's principal value of largest size. A coupling is the size of eQVzz/h, for the isotope's tabulated quadrupole moment Q (Stone, IAEA, INDC(NDS)-0833, 2021). A site's number counts its element's sites in the structure's order.", "Spin–orbit coupling is left out, which can move the gradients at and beside In and Sn. In our tests it moved some heavy elements' by next to nothing, and Bi's in Bi₂Se₃ by over half."], "caution": "Some of these results are doubtful; see the notes after them.", "values": {"sites": {"Sr1": {"Vzz_1e21_V_per_m2": -2.98, "asymmetry": 0.0, "isotope": "87Sr", "quadrupole_coupling_size_MHz": 21.9, "highest_NQR_line_MHz": 3.66}, "Sr2": {"Vzz_1e21_V_per_m2": 0.63, "asymmetry": 0.0, "isotope": "87Sr", "quadrupole_coupling_size_MHz": 4.66, "highest_NQR_line_MHz": 0.777}, "Sr3": {"Vzz_1e21_V_per_m2": -0.16, "asymmetry": 0.0, "isotope": "87Sr", "quadrupole_coupling_size_MHz": 1.21, "highest_NQR_line_MHz": 0.202}, "In": {"Vzz_1e21_V_per_m2": -4.36, "asymmetry": 0.0, "isotope": "115In", "quadrupole_coupling_size_MHz": 81.4, "highest_NQR_line_MHz": 13.6}, "Al": {"Vzz_1e21_V_per_m2": 0.65, "asymmetry": 0.27, "Vzz_axis": "at right angles to c", "isotope": "27Al", "quadrupole_coupling_size_MHz": 2.31, "highest_NQR_line_MHz": 0.684}, "Sn": {"Vzz_1e21_V_per_m2": 3.75, "asymmetry": 0.0}}}, "structure": {"cell": {"a": 5.875, "c": 11.062}, "sites": [["Sr", "1a", 0, 0, 0], ["Sr", "2h", "1/3", "2/3", 0.3284], ["Sr", "2i", "2/3", "1/3", 0.1902], ["In", "2g", 0, 0, 0.3013], ["Al", "3k", 0.8234, 0.1766, 0.5], ["Sn", "1c", "1/3", "2/3", 0]], "relaxed_in": "r²SCAN", "starting_structure": "a calculated one, made by putting other elements into a structure from the Materials Project or the Crystallography Open Database and relaxing it with the learned potential PET-OMat"}, "ground_state": {"method": "r²SCAN", "program": "dft", "energy_above_hull_meV_per_atom": 17, "magnetic_order": "none"}, "notes_on_the_results": {"notes": ["At Al, a coarser mesh of k-points changes the gradient by 6%.", "By Löwdin's projections, Al's p orbital along the axis of Vzz holds 0.65 electrons, and the two across it 0.77 each on average. These counts move charge from anions to cations, so they compare only between sites with like neighbours, and to about 0.03 electron. In our tests an imbalance of under 0.2 electron followed the gradient poorly.", "At Sr1, Sr2, Sr3, In and Sn, a coarser mesh of k-points may change the gradient by up to a quarter, or by 0.04 × 10²¹ V/m² where it is small."]}, "run_times": {"this_property": ["r²SCAN single point with electric field gradients (11 atoms, 726 k-points): 13 s on 16 vCPUs (AMD EPYC).", "r²SCAN single point with electric field gradients (11 atoms, 405 k-points): 25 s on 4 vCPUs (AMD EPYC).", "r²SCAN single point (11 atoms, 405 k-points): 31 s on 4 vCPUs (AMD EPYC).", "Together these used 7.2 vCPU-minutes."]}}